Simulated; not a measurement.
{"formula": "Y2BeO4", "space_group": "Pnma", "property": "band gap", "method": {"name": "HSE06, without phonons or spin–orbit coupling, but for the values that name the coupling", "program": "dft"}, "values": {"band_gap_eV": 5.76, "gap_type": "direct", "valence_top_at": "Γ", "conduction_bottom_at": "Γ", "least_direct_gap_eV": 5.76, "band_gap_with_spin_orbit_eV": 5.76}, "structure": {"cell": {"a": 10.402, "b": 3.535, "c": 9.884}, "sites": [["Y", "4c", 0.0902, 0.25, 0.1769], ["Y", "4c", 0.1165, 0.25, 0.5887], ["Be", "4c", 0.1951, 0.25, 0.8741], ["O", "4c", 0.0142, 0.25, 0.3853], ["O", "4c", 0.0467, 0.25, 0.8511], ["O", "4c", 0.2502, 0.25, 0.0176], ["O", "4c", 0.279, 0.25, 0.7446]], "relaxed_in": "r²SCAN", "starting_structure": "a measured one from the Crystallography Open Database"}, "ground_state": {"method": "r²SCAN", "program": "dft", "energy_above_hull_meV_per_atom": 29, "band_gap_eV": 4.73, "magnetic_order": "none"}, "notes_on_the_results": {"notes": ["Spin–orbit coupling doesn't change the gap in r²SCAN on this structure, and so is taken not to change HSE06's."], "on_the_method": {"known_error": "In our tests on crystals other than halides to which it gave 4 to 6 eV, HSE06 missed 14 measured band gaps by 0.4 eV on average, nearly always too narrow, and 28 edges of absorption by as much, either way."}}, "run_times": {"this_property": ["HSE06 single point with band energies (28 atoms, 24 k-points, bands at 4 k-points): 39 s on 16 vCPUs (AMD EPYC).", "r²SCAN+SOC single point with band energies (28 atoms, 32 k-points, with a search for the band edges over many further k-points): 30 s on 16 vCPUs (AMD EPYC).", "Together these used 18 vCPU-minutes.", "Of these, the runs added for a study of the band edges with spin–orbit coupling (methods run: r²SCAN+SOC) used 8.0 vCPU-minutes.", "A calculation may also rest on runs that weren't added for it."]}}